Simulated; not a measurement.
{"formula": "Tc2Br8F", "space_group": "P-1", "property": "plasma frequency and Fermi velocity", "method": {"name": "r²SCAN+rVV10", "program": "The DFT code and BoltzTraP2 26.3.1", "known_error": "In our tests on 28 metals, its plasma frequencies missed the measured ones by 13% in the median and were mostly too high, most of all in the magnets Fe and FeSn, at 1.7 and 2.6 times the measured."}, "notes": ["BoltzTraP2 interpolated the bands from 2722 irreducible k-points. The sums over the Fermi surface are at 300 K, without spin–orbit coupling. The plasma frequency is Drude's, unscreened. All electrons are taken to have one mean free path λ, which isn't calculated. Correlations that make electrons heavier are left out.", "These are the figures of the magnetic order that is given, and can change much with that order.", "The remaining notes are on the crystal's structure and ground state.", "Without a U, r²SCAN+rVV10 can turn an insulating oxide or halide with moments into a metal.", "r²SCAN+rVV10 can give a metal moments that are too large, or that the real one lacks, and can choose the wrong order."], "caution": "The crystal's structure or ground state is in some doubt; see the notes after the results.", "values": {"plasma_frequency_eV": 0.82, "rms_fermi_velocity_1e5_m_per_s": 1.32, "resistivity_times_mean_free_path_1e-16_ohm_m2": 102, "lowest_plasma_frequency_eV": 0.47, "highest_plasma_frequency_eV": 1.16, "resistivity_times_mean_free_path_along_best_axis_1e-16_ohm_m2": 54.8, "resistivity_times_mean_free_path_along_worst_axis_1e-16_ohm_m2": 263, "spin_polarisation_of_current_percent": 100}, "structure": {"cell": {"a": 6.716, "b": 6.982, "c": 7.278, "alpha": 104.38, "beta": 108.96, "gamma": 90.49}, "sites": [["Tc", "2i", 0.0891, 0.7203, 0.9372], ["Br", "2i", 0.1754, 0.3705, 0.882], ["Br", "2i", 0.2188, 0.3588, 0.3706], ["Br", "2i", 0.3198, 0.8142, 0.7781], ["Br", "2i", 0.3527, 0.8166, 0.275], ["F", "1a", 0, 0, 0]], "relaxed_in": "r²SCAN+rVV10", "starting_structure": "a calculated one from the Alexandria database"}, "ground_state": {"method": "r²SCAN+rVV10", "program": "dft", "energy_above_hull_meV_per_atom": 55, "magnetic_order": "ferromagnetic", "kind_of_order_is_decided_in_this_method": false}, "notes_on_the_results": {"notes": ["The plasma frequency is 1.16 eV at 22° from the normal to the ac plane, 0.69 at 22° from [1−11] and 0.47 at 20° from [1−1−1], with a root mean square of 0.82.", "The resistivity times λ is 54.8 × 10⁻¹⁶ Ω m² at 22° from the normal to the ac plane, 138 at 22° from [1−11] and 263 at 20° from [1−1−1], with a harmonic mean of 102.", "The mean plasma frequency is 0.82 eV for the majority spin and 0.00 eV for the minority spin, which add in squares. In these sums the two spins have 0.42 and 0.00 states per eV and atom. With one relaxation time, the current's spin polarisation is 100%, in favour of the majority spin.", "The remaining notes are on the crystal's structure and ground state.", "The crystal's relaxation began in space group C2/m with 11 atoms in the primitive cell, and didn't keep that symmetry.", "The magnetic order is undecided, since an order that lay near or below parallel spins in rougher runs has no final run on this structure.", "The ground state's Fermi level lies about 0.3 eV below a gap of about 0.6 eV, with 1 hole between them for every 11 atoms."]}, "run_times": {"this_property": ["r²SCAN+rVV10 single point with band energies, 12 runs (11 atoms, 288 k-points, spin-polarised): from 35 s (bands at 352 k-points) to 79 s (bands at 544 k-points) on 16 vCPUs (Intel Xeon), summing to 10 min.", "BoltzTraP2, band interpolation and Boltzmann transport, 4 runs (11 atoms, 5 bands): from 4 s (123 irreducible k-points) to 38 s (2,722 irreducible k-points) on 4 vCPUs (Intel Xeon), summing to 55 s.", "Together these used 2.9 vCPU-hours."]}}